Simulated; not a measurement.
{"material": "amorphous SiO₂/largely crystalline HfO₂ with an oxide layer of 75% Sr and 25% Al", "family": "dipole layers between amorphous silica and largely crystalline hafnia", "design": {"dopant": "Al", "codopant": "Sr", "share": 75}, "added_cations_1e14_per_cm2": {"Al": 1.81, "Sr": 5.44}, "method": "Learned potentials made this structure. NEP89 quenched the two films, and PET-MAD relaxed them, and then, with every mass set to 25 u, melted the middle of the stack at 5000 K, held it at 3200 K for 4.5 ps, cooled it to 1400 K in 9 ps and then to 100 K, and relaxed it. r²SCAN at 500 eV (PAW, Γ point, dipole correction) then relaxed it for up to 12 steps, towards 0.12 eV/Å. Atoms tagged 0 stayed where the potentials put them, and those tagged 2 moved as one body. The undoped stacks' and crystalline oxides' values were calculated beforehand in the DFT code, with the same PAW files. A threshold shift is the vacuum step of a blank, which is the same stack with a layer of HfO₂, less this stack's.", "check_against_measurements": "This method missed its check: for six elements, differences between mean shifts were 0.32 V off, where 0.25 was allowed and predicting no change gives 0.44. That supports a large change's direction, and not its size. The other quantities are unchecked. Measured with Al alone, in other stacks: +40 mV for each 10¹⁴/cm² (Suarez-Segovia et al., IEEE Electron Device Letters), and +0.12 V for 0.56 nm of its oxide (Zheng et al., IEEE Transactions on Electron Devices, 2022). Measured with Sr alone, in other stacks: the most negative of five caps of unknown dose (Kirsch et al., Applied Physics Letters, 2008), whose shifts were 0.25 to 0.6 V in size (Sivasubramani et al., VLSI Symposium 2007).", "limits": "There is no silicon channel, gate metal or fixed charge, and the layer was put at the interface by hand. The potentials have no explicit long-range electrostatics. PET-MAD's energies favour large dipoles more than r²SCAN's do, so it probably exaggerates differences between layers. The slab's free faces can set its gap. The melt's height is fixed by an assumed volume for each oxide, which the added thickness mostly repeats.", "note": "This is one small glass. Its step scatters from glass to glass by 0.6 to 1.2 V, depending on the layer, so only the mean of many is a prediction. A state's shares are as the DFT code divides it among the atoms, and another division would give other shares.", "zero_of_the_shifts": "The blank only adds HfO₂ to HfO₂, which should shift nothing, yet its vacuum step lies 0.26 ± 0.05 V from that of the stack with no layer, for an unknown cause. So the zero of these shifts is unsure by about that much, and those from the blank were mostly more negative than the measured ones.", "threshold_shift_of_all_cells_V": {"mean": -0.864, "standard_error": 0.083, "cells": 128, "mean_from_the_stack_with_no_layer": -0.599}, "r2SCAN": {"vacuum_step_hafnia_less_silica_eV": -0.725, "slab_gap_eV": 3.533, "highest_filled_state_shares": {"Si": 0.03, "O": 0.94, "Hf": 0.0, "Al": 0.0, "Sr": 0.03}, "lowest_empty_state_shares": {"Si": 0.0, "O": 0.39, "Hf": 0.61, "Al": 0.0, "Sr": 0.0}, "threshold_shift_V": -1.107, "largest_force_left_eV_per_angstrom": 0.07, "dopants": {"Al": {"effective_coordination_number": 3.99, "oxygen_bond_angstrom": 1.751, "share_of_its_oxygens_on_Si": 0.57, "share_of_its_oxygens_on_Hf": 0.29}, "Sr": {"effective_coordination_number": 6.09, "oxygen_bond_angstrom": 2.569, "share_of_its_oxygens_on_Si": 0.47, "share_of_its_oxygens_on_Hf": 0.53}}, "Si_O_Si_bridges": 43, "oxygens_on_one_Si": 10, "O_O_bonds": 0}, "structure_from_the_learned_potentials": {"cell_angstrom": [10.5, 10.5, 29.0], "elements": "Si O O O O Si O Si O O O O O O O O Si O O O O Si Si O Si Si Si Si O O O O O O O O O Si O O O Si Si O O O Si O Si Si Si Si O O Si O O O O O O O Si Si O O Si Si O Si O O Hf O O O Hf O O Hf O Hf Hf Hf O O O Hf Hf Hf O O O O O O O O O O O Hf O Hf Hf O O O Hf Hf O Hf O Hf O O O O O Hf Hf O O O O O Hf O O O O Hf Hf O Hf O O O O O O O Hf Hf O O Al Sr O O Al Sr Sr Sr O Sr O O Sr O O", "tags": "11111001100110100000000001110111011111111100100110011011011010110000000121211111112121121212121212212222112111111121222221222111221221112222122211111111111111111", "positions_angstrom": [[2.641, 10.043, 11.121], [5.047, 7.596, 11.326], [9.976, 9.641, 12.524], [2.565, 8.498, 11.568], [4.083, 10.437, 10.407], [8.188, 0.898, 6.788], [1.486, 5.811, 5.139], [3.507, 1.704, 13.183], [8.82, 5.819, 10.531], [5.612, 6.841, 7.135], [10.018, 4.666, 8.398], [8.348, 3.272, 10.18], [6.973, 3.394, 14.114], [2.063, 1.444, 7.759], [8.992, 9.02, 10.193], [3.98, 1.221, 5.81], [5.26, 0.381, 6.381], [0.76, 6.857, 7.454], [5.217, 0.581, 7.981], [10.128, 4.132, 5.892], [8.543, 2.496, 7.114], [6.962, 6.324, 7.934], [1.515, 7.2, 6.048], [6.756, 0.891, 5.976], [4.861, 9.972, 9.09], [10.415, 5.7, 10.842], [9.854, 2.723, 10.615], [9.397, 0.636, 12.983], [9.312, 0.175, 5.814], [3.19, 3.11, 12.442], [6.714, 4.584, 11.744], [2.148, 4.889, 14.117], [3.102, 7.544, 6.262], [10.488, 7.128, 11.732], [3.08, 5.782, 11.812], [2.648, 0.521, 12.417], [6.346, 9.53, 9.715], [6.371, 4.68, 13.325], [1.546, 10.377, 9.978], [10.489, 1.835, 9.349], [6.658, 5.375, 9.244], [3.706, 7.305, 12.082], [1.259, 4.335, 5.852], [4.125, 8.691, 8.397], [1.144, 5.936, 9.791], [7.865, 5.227, 7.068], [2.407, 1.551, 6.129], [7.968, 7.923, 12.246], [7.838, 7.447, 13.822], [0.943, 5.465, 8.275], [9.067, 4.085, 7.147], [7.812, 9.15, 9.086], [7.771, 0.707, 12.912], [0.387, 9.993, 7.678], [9.402, 8.392, 11.643], [9.9, 0.913, 14.507], [1.448, 0.438, 5.433], [9.906, 1.73, 11.892], [3.713, 7.484, 13.686], [7.754, 7.709, 8.367], [0.104, 4.098, 11.188], [8.077, 10.421, 8.133], [7.604, 4.74, 10.415], [3.24, 4.659, 12.994], [0.643, 8.482, 5.495], [5.111, 9.277, 6.056], [0.287, 9.986, 6.055], [4.492, 8.036, 6.94], [2.027, 2.975, 5.395], [0.948, 0.635, 8.679], [1.867, 4.512, 7.355], [1.527, 1.356, 17.197], [8.439, 9.77, 22.323], [8.622, 2.834, 20.257], [4.558, 9.763, 23.809], [6.118, 3.947, 18.948], [9.51, 1.151, 19.627], [5.848, 9.429, 19.693], [0.651, 2.39, 19.755], [2.106, 6.424, 18.063], [6.999, 6.053, 13.92], [4.394, 8.019, 19.66], [0.604, 1.009, 23.42], [3.082, 0.208, 16.103], [7.324, 1.021, 22.039], [8.955, 6.133, 20.252], [0.516, 7.525, 18.596], [5.855, 1.016, 23.433], [7.261, 5.674, 18.708], [3.196, 6.254, 22.329], [3.334, 9.972, 20.187], [1.749, 9.756, 23.847], [6.936, 5.84, 16.849], [4.558, 6.258, 23.81], [6.77, 1.05, 18.687], [1.75, 6.254, 23.847], [1.465, 9.612, 15.795], [7.003, 6.27, 23.861], [1.753, 2.755, 23.846], [3.595, 2.562, 20.035], [4.608, 4.514, 21.845], [0.606, 8.007, 23.424], [4.604, 1.011, 21.848], [0.605, 4.506, 23.423], [2.047, 1.041, 19.175], [3.023, 1.744, 14.765], [4.561, 2.766, 23.802], [4.782, 4.771, 13.644], [7.404, 9.625, 18.207], [9.662, 8.066, 19.784], [1.229, 4.772, 18.818], [5.059, 0.806, 19.673], [3.888, 0.73, 17.999], [10.096, 4.287, 19.716], [9.851, 1.021, 21.836], [4.445, 9.792, 15.09], [9.855, 8.015, 21.84], [4.608, 8.006, 21.851], [9.808, 9.77, 23.794], [5.855, 4.516, 23.435], [8.441, 6.27, 22.328], [9.313, 1.452, 17.66], [7.326, 8.018, 22.043], [7.004, 2.767, 23.855], [7.001, 9.767, 23.852], [9.05, 9.393, 16.944], [4.352, 4.57, 19.518], [8.036, 7.712, 18.651], [2.077, 1.006, 22.032], [9.81, 6.264, 23.802], [5.595, 6.408, 19.596], [8.439, 2.77, 22.324], [3.194, 9.757, 22.33], [8.589, 9.832, 20.134], [10.343, 0.249, 16.346], [3.648, 4.94, 17.71], [9.853, 4.518, 21.839], [2.082, 8.005, 22.038], [7.326, 4.523, 22.044], [2.078, 4.506, 22.033], [0.558, 10.259, 19.353], [9.812, 2.766, 23.796], [5.857, 8.014, 23.437], [3.194, 2.758, 22.325], [3.556, 7.875, 17.885], [6.839, 8.582, 14.417], [6.648, 1.693, 13.877], [4.971, 6.899, 15.756], [9.298, 7.333, 14.413], [6.72, 0.948, 15.465], [6.134, 9.807, 15.47], [9.416, 6.8, 16.663], [7.341, 2.852, 17.019], [1.335, 7.41, 14.165], [6.118, 8.955, 16.972], [1.946, 3.774, 16.178], [1.31, 6.213, 16.312], [8.952, 4.564, 18.121], [5.901, 9.527, 12.219], [5.101, 1.369, 13.087], [3.163, 6.323, 20.176]]}, "structure_after_r2SCAN": {"cell_angstrom": [10.5, 10.5, 29.0], "elements": "Si O O O O Si O Si O O O O O O O O Si O O O O Si Si O Si Si Si Si O O O O O O O O O Si O O O Si Si O O O Si O Si Si Si Si O O Si O O O O O O O Si Si O O Si Si O Si O O Hf O O O Hf O O Hf O Hf Hf Hf O O O Hf Hf Hf O O O O O O O O O O O Hf O Hf Hf O O O Hf Hf O Hf O Hf O O O O O Hf Hf O O O O O Hf O O O O Hf Hf O Hf O O O O O O O Hf Hf O O Al Sr O O Al Sr Sr Sr O Sr O O Sr O O", "tags": "11111001100110100000000001110111011111111100100110011011011010110000000121211111112121121212121212212222112111111121222221222111221221112222122211111111111111111", "positions_angstrom": [[2.615, 10.015, 11.108], [5.01, 7.518, 11.392], [9.891, 9.64, 12.532], [2.547, 8.467, 11.52], [4.065, 10.426, 10.401], [8.188, 0.898, 6.788], [1.486, 5.811, 5.139], [3.404, 1.668, 13.208], [8.784, 5.794, 10.533], [5.612, 6.841, 7.135], [10.018, 4.666, 8.398], [8.33, 3.257, 10.135], [6.908, 3.354, 14.116], [2.063, 1.444, 7.759], [8.989, 9.019, 10.187], [3.98, 1.221, 5.81], [5.26, 0.381, 6.381], [0.76, 6.857, 7.454], [5.217, 0.581, 7.981], [10.128, 4.132, 5.892], [8.543, 2.496, 7.114], [6.962, 6.324, 7.934], [1.515, 7.2, 6.048], [6.756, 0.891, 5.976], [4.861, 9.972, 9.09], [10.379, 5.686, 10.843], [9.825, 2.709, 10.606], [9.291, 0.629, 12.967], [9.312, 0.175, 5.814], [3.086, 3.076, 12.466], [6.682, 4.512, 11.724], [2.136, 4.877, 14.173], [3.102, 7.544, 6.262], [10.425, 7.115, 11.741], [3.003, 5.734, 11.823], [2.59, 0.48, 12.408], [6.336, 9.511, 9.712], [6.329, 4.639, 13.303], [1.537, 10.361, 9.962], [10.486, 1.83, 9.348], [6.64, 5.367, 9.231], [3.633, 7.258, 12.097], [1.259, 4.335, 5.852], [4.125, 8.691, 8.397], [1.112, 5.934, 9.797], [7.865, 5.227, 7.068], [2.407, 1.551, 6.129], [7.881, 7.932, 12.208], [7.708, 7.455, 13.783], [0.943, 5.465, 8.275], [9.067, 4.085, 7.147], [7.811, 9.149, 9.086], [7.667, 0.692, 12.872], [0.387, 9.993, 7.678], [9.341, 8.383, 11.651], [9.746, 0.924, 14.496], [1.448, 0.438, 5.433], [9.827, 1.716, 11.881], [3.576, 7.443, 13.696], [7.754, 7.709, 8.367], [0.071, 4.083, 11.188], [8.077, 10.421, 8.133], [7.573, 4.712, 10.402], [3.184, 4.624, 13.013], [0.643, 8.482, 5.495], [5.111, 9.277, 6.056], [0.287, 9.986, 6.055], [4.492, 8.036, 6.94], [2.027, 2.975, 5.395], [0.948, 0.635, 8.679], [1.867, 4.512, 7.355], [1.266, 1.323, 17.178], [8.175, 9.806, 22.297], [8.372, 2.872, 20.227], [4.294, 9.799, 23.783], [5.863, 3.978, 18.945], [9.244, 1.181, 19.608], [5.58, 9.461, 19.628], [0.393, 2.401, 19.705], [1.841, 6.442, 18.058], [6.969, 6.008, 13.876], [4.133, 8.056, 19.635], [0.34, 1.045, 23.394], [2.849, 0.163, 16.108], [7.06, 1.057, 22.014], [8.699, 6.164, 20.228], [0.245, 7.529, 18.568], [5.592, 1.052, 23.407], [7.022, 5.706, 18.721], [2.932, 6.29, 22.303], [3.068, 9.988, 20.168], [1.485, 9.792, 23.821], [6.707, 5.825, 16.853], [4.294, 6.294, 23.785], [6.493, 1.09, 18.652], [1.487, 6.29, 23.822], [1.229, 9.574, 15.786], [6.74, 6.306, 23.835], [1.489, 2.791, 23.821], [3.333, 2.587, 20.005], [4.344, 4.55, 21.82], [0.342, 8.043, 23.398], [4.34, 1.047, 21.822], [0.341, 4.543, 23.397], [1.781, 1.033, 19.17], [2.869, 1.706, 14.769], [4.297, 2.802, 23.776], [4.742, 4.727, 13.605], [7.15, 9.666, 18.167], [9.402, 8.119, 19.754], [1.03, 4.778, 18.846], [4.799, 0.847, 19.647], [3.628, 0.735, 17.98], [9.861, 4.317, 19.703], [9.587, 1.057, 21.81], [4.224, 9.764, 15.102], [9.592, 8.051, 21.814], [4.344, 8.042, 21.825], [9.544, 9.806, 23.768], [5.591, 4.552, 23.409], [8.178, 6.306, 22.303], [9.036, 1.425, 17.637], [7.062, 8.054, 22.017], [6.74, 2.804, 23.829], [6.737, 9.804, 23.826], [8.834, 9.376, 16.955], [4.1, 4.606, 19.498], [7.77, 7.746, 18.648], [1.814, 1.042, 22.006], [9.546, 6.3, 23.776], [5.338, 6.438, 19.572], [8.176, 2.807, 22.298], [2.93, 9.793, 22.304], [8.306, 9.872, 20.11], [10.114, 0.228, 16.339], [3.428, 4.992, 17.675], [9.589, 4.554, 21.814], [1.818, 8.041, 22.013], [7.062, 4.559, 22.019], [1.814, 4.542, 22.008], [0.287, 10.252, 19.351], [9.548, 2.802, 23.77], [5.593, 8.05, 23.412], [2.93, 2.794, 22.299], [3.284, 7.913, 17.862], [6.653, 8.55, 14.362], [6.562, 1.655, 13.884], [4.731, 6.849, 15.812], [9.162, 7.396, 14.403], [6.576, 0.873, 15.452], [5.918, 9.755, 15.434], [9.164, 6.802, 16.652], [7.114, 2.89, 17.022], [1.201, 7.375, 14.198], [5.916, 8.903, 16.932], [1.746, 3.757, 16.198], [1.047, 6.168, 16.314], [8.73, 4.595, 18.107], [5.811, 9.522, 12.185], [5.0, 1.35, 13.12], [2.901, 6.365, 20.152]]}, "run_times": ["melt and quench of 2 cells with the learned potential PET-MAD, 64 runs (161 atoms): 2,512 to 5,317 s each on 4 vCPUs (AMD EPYC, Intel Xeon).", "r²SCAN relaxation, 128 runs (161 atoms): 124 to 1,238 s each on 16 vCPUs (AMD EPYC, Intel Xeon).", "HSE06 single point, 4 runs (161 atoms): 548 to 778 s each on 16 vCPUs (AMD EPYC, Intel Xeon)."]}